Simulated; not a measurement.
{"formula": "Ca6GeO8", "space_group": "Fm-3m", "property": "Bader charges", "method": {"name": "r²SCAN, with Bader's analysis of the density", "program": "our DFT code", "known_error": "In our tests on over 100 crystals, our DFT code's and VASP's mean charges of an element differed by 0.01 e in the median, and by about 0.3 e at most, in perchlorates, where our DFT code's match a calculation with all the electrons."}, "notes": ["Sites are numbered by element in the order of the structure's list, and are given only where an element's atoms differ by 0.05 e or more.", "A Bader charge is not an oxidation state: in a salt it's usually smaller, and in an alloy it also counts how the atoms share the space.", "Our own script averages the atoms' charges, and gives any maximum of the density on a bond between two like atoms of a non-metal or metalloid to those atoms.", "The remaining notes are on the crystal's structure and ground state.", "The gap in r²SCAN is typically 20 to 30% too narrow, by our tests."], "values": {"mean_charges_e": {"Ca": 1.54, "Ge": 2.41, "O": -1.46}, "charges_of_unlike_sites_e": {"O1": -1.51, "O2": -1.44}, "mean_basin_volumes_Å3": {"Ca": 11.8, "Ge": 6.7, "O": 16.1}}, "structure": {"cell": {"a": 9.4}, "sites": [["Ca", "24d", 0, 0.25, 0.25], ["Ge", "4a", 0, 0, 0], ["O", "8c", 0.25, 0.25, 0.25], ["O", "24e", 0.2092, 0, 0]], "relaxed_in": "r²SCAN", "starting_structure": "a calculated one from the Alexandria database"}, "ground_state": {"method": "r²SCAN", "program": "our DFT code", "energy_above_hull_meV_per_atom": 71, "magnetic_order": "none"}, "run_times": {"this_property": ["Our DFT code, r²SCAN single point with Bader charges (15 atoms, 6×6×6 k-mesh): 11 s on 4 vCPUs (AMD EPYC)."]}}